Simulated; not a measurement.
{"material": "amorphous SiO₂/largely crystalline HfO₂ with an oxide layer of 75% Lu and 25% Ga", "family": "dipole layers between amorphous silica and largely crystalline hafnia", "design": {"dopant": "Ga", "codopant": "Lu", "share": 75}, "added_cations_1e14_per_cm2": {"Ga": 1.81, "Lu": 5.44}, "method": "Learned potentials made this structure. NEP89 quenched the two films, and PET-MAD relaxed them, and then, with every mass set to 25 u, melted the middle of the stack at 5000 K, held it at 3200 K for 4.5 ps, cooled it to 1400 K in 9 ps and then to 100 K, and relaxed it. r²SCAN at 500 eV (PAW, Γ point, dipole correction) then relaxed it for up to 12 steps, towards 0.12 eV/Å. Atoms tagged 0 stayed where the potentials put them, and those tagged 2 moved as one body. The undoped stacks' and crystalline oxides' values were calculated beforehand in the DFT code, with the same PAW files. A threshold shift is the vacuum step of a blank, which is the same stack with a layer of HfO₂, less this stack's.", "check_against_measurements": "This method missed its check: for six elements, differences between mean shifts were 0.32 V off, where 0.25 was allowed and predicting no change gives 0.44. That supports a large change's direction, and not its size. The other quantities are unchecked. No measured shift was compared for Ga. No measured shift was compared for Lu.", "limits": "There is no silicon channel, gate metal or fixed charge, and the layer was put at the interface by hand. The potentials have no explicit long-range electrostatics. PET-MAD's energies favour large dipoles more than r²SCAN's do, so it probably exaggerates differences between layers. The slab's free faces can set its gap. The melt's height is fixed by an assumed volume for each oxide, which the added thickness mostly repeats.", "note": "This is one small glass. Its step scatters from glass to glass by 0.6 to 1.2 V, depending on the layer, so only the mean of many is a prediction. A state's shares are as the DFT code divides it among the atoms, and another division would give other shares.", "zero_of_the_shifts": "The blank only adds HfO₂ to HfO₂, which should shift nothing, yet its vacuum step lies 0.26 ± 0.05 V from that of the stack with no layer, for an unknown cause. So the zero of these shifts is unsure by about that much, and those from the blank were mostly more negative than the measured ones. This layer's mean shift is negative from the blank and positive from the stack with no layer, so the calculation doesn't show which way it moves a threshold.", "threshold_shift_of_all_cells_V": {"mean": -0.138, "standard_error": 0.07, "cells": 128, "mean_from_the_stack_with_no_layer": 0.127}, "r2SCAN": {"vacuum_step_hafnia_less_silica_eV": -1.372, "slab_gap_eV": 3.942, "highest_filled_state_shares": {"O": 0.92, "Si": 0.0, "Hf": 0.06, "Ga": 0.0, "Lu": 0.02}, "lowest_empty_state_shares": {"O": 0.52, "Si": 0.04, "Hf": 0.16, "Ga": 0.23, "Lu": 0.06}, "threshold_shift_V": -0.251, "largest_force_left_eV_per_angstrom": 0.108, "dopants": {"Ga": {"effective_coordination_number": 3.99, "oxygen_bond_angstrom": 1.869, "share_of_its_oxygens_on_Si": 0.29, "share_of_its_oxygens_on_Hf": 0.71}, "Lu": {"effective_coordination_number": 5.45, "oxygen_bond_angstrom": 2.235, "share_of_its_oxygens_on_Si": 0.34, "share_of_its_oxygens_on_Hf": 0.75}}, "Si_O_Si_bridges": 43, "oxygens_on_one_Si": 10, "O_O_bonds": 0}, "structure_from_the_learned_potentials": {"cell_angstrom": [10.5, 10.5, 29.0], "elements": "O Si O Si O O O Si Si Si Si O O O O O O O Si O O O O O O O O Si Si O O O Si Si Si Si O O O O O Si O Si Si O O Si O O O Si Si Si O O Si O O O O O O O O O O Si Si O O Si O O O O Hf O Hf O Hf O O O O O O O Hf O O O O Hf O Hf Hf Hf Hf Hf O O O O O O O O Hf Hf O O O O O O O O Hf Hf O O Hf O Hf O O Hf O Hf O Hf O O Hf O Hf O Hf Hf O Hf O O O O Ga O Lu O O O O Lu O Lu Ga O O Lu O Lu O Lu", "tags": "11100011011101111000110011011101001011001111000111100000000100000100000112211211111112122112122122112222121111211122211212222222211211212212112211111111111111111111", "positions_angstrom": [[8.162, 4.811, 12.432], [1.987, 2.352, 13.607], [6.327, 2.597, 9.836], [8.991, 2.382, 6.487], [5.299, 9.043, 7.386], [9.316, 6.219, 5.401], [3.157, 2.028, 14.64], [7.967, 0.597, 11.717], [4.609, 7.704, 7.969], [1.718, 4.494, 11.501], [4.211, 1.775, 15.846], [2.011, 0.136, 10.672], [9.418, 9.768, 7.749], [1.478, 0.913, 13.093], [6.893, 5.744, 9.87], [2.207, 5.941, 11.924], [4.297, 5.151, 9.715], [3.86, 3.095, 8.275], [1.38, 1.75, 6.846], [6.755, 5.609, 5.394], [2.404, 3.318, 12.389], [4.853, 7.619, 9.575], [10.026, 8.776, 5.4], [5.055, 3.831, 6.135], [5.51, 3.222, 12.335], [8.478, 1.142, 10.242], [8.08, 2.36, 7.841], [5.377, 6.222, 10.286], [9.389, 5.514, 11.647], [9.551, 7.075, 12.045], [10.437, 7.407, 7.599], [8.564, 1.473, 12.904], [5.292, 5.45, 6.067], [2.692, 6.386, 6.418], [2.847, 1.069, 9.616], [8.342, 5.941, 9.027], [5.199, 6.347, 11.915], [9.468, 5.419, 10.019], [0.071, 2.704, 6.76], [8.96, 0.892, 5.783], [1.952, 4.158, 9.918], [1.934, 10.135, 12.211], [0.11, 4.444, 11.99], [9.871, 8.606, 11.581], [9.948, 10.167, 6.251], [8.339, 5.241, 7.586], [8.464, 3.611, 5.568], [7.413, 1.624, 9.113], [6.301, 0.75, 11.67], [0.741, 9.034, 12.369], [6.195, 5.433, 17.281], [4.161, 2.634, 6.753], [5.199, 0.071, 7.901], [8.218, 5.172, 5.967], [0.951, 0.298, 6.248], [2.693, 2.35, 6.081], [10.4, 7.28, 5.968], [2.547, 5.174, 7.511], [3.906, 0.121, 8.88], [10.3, 8.648, 10.014], [8.208, 7.57, 8.868], [5.4, 6.366, 7.434], [3.919, 6.022, 5.384], [6.625, 0.3, 8.609], [1.715, 1.569, 8.41], [3.894, 1.858, 10.661], [4.995, 1.237, 6.775], [9.597, 8.398, 8.599], [3.162, 4.442, 8.839], [3.12, 7.67, 7.312], [1.366, 6.71, 5.566], [5.457, 2.131, 11.165], [8.421, 8.361, 17.509], [1.847, 9.745, 23.612], [1.848, 6.247, 23.616], [6.839, 0.994, 17.841], [9.809, 5.002, 19.206], [1.846, 2.744, 23.612], [4.172, 4.613, 16.904], [8.151, 6.153, 19.431], [1.423, 2.078, 18.04], [8.954, 0.211, 16.333], [9.312, 1.219, 18.802], [0.934, 6.146, 19.907], [3.527, 8.293, 15.289], [4.252, 4.497, 21.602], [4.507, 4.221, 18.787], [9.502, 4.502, 21.601], [2.998, 7.996, 23.188], [2.23, 4.101, 17.32], [0.511, 9.485, 19.927], [9.506, 7.995, 21.603], [8.157, 3.858, 18.241], [2.994, 0.995, 23.185], [6.773, 0.998, 21.799], [8.124, 5.124, 16.3], [0.412, 9.745, 22.083], [5.663, 6.246, 22.087], [5.436, 7.145, 15.954], [7.112, 7.987, 19.19], [9.499, 1.001, 21.6], [1.527, 4.497, 21.798], [9.538, 9.749, 23.551], [9.536, 2.749, 23.552], [3.298, 9.448, 19.235], [9.54, 6.247, 23.558], [3.288, 9.402, 12.866], [3.719, 6.58, 17.234], [9.89, 9.718, 18.129], [6.454, 4.645, 19.274], [6.777, 4.498, 21.796], [0.489, 3.371, 19.604], [5.927, 8.337, 17.543], [8.382, 9.511, 19.681], [4.248, 0.996, 21.602], [7.099, 6.246, 23.615], [4.289, 9.748, 23.56], [1.124, 8.094, 17.687], [1.918, 8.219, 19.55], [8.244, 0.997, 23.184], [0.804, 3.144, 14.383], [4.289, 6.244, 23.556], [8.248, 7.996, 23.186], [1.532, 7.996, 21.796], [2.995, 4.494, 23.186], [7.096, 2.749, 23.613], [6.779, 7.995, 21.798], [5.659, 2.748, 22.086], [7.098, 9.745, 23.613], [7.543, 0.847, 19.78], [10.011, 5.549, 17.303], [5.66, 9.746, 22.087], [6.245, 2.64, 20.017], [5.955, 9.94, 19.974], [0.409, 2.747, 22.083], [10.436, 2.895, 16.842], [8.246, 4.497, 23.186], [1.523, 0.996, 21.796], [8.6, 2.025, 17.051], [0.411, 6.248, 22.086], [0.98, 0.298, 17.549], [0.705, 4.662, 15.854], [4.254, 8.002, 21.605], [4.286, 2.746, 23.555], [2.727, 2.239, 19.625], [7.035, 6.182, 15.025], [2.293, 7.486, 16.443], [1.755, 6.252, 15.143], [3.176, 6.875, 13.438], [5.076, 3.12, 15.939], [5.103, 0.486, 15.393], [9.568, 5.1, 14.853], [5.996, 8.675, 14.704], [4.252, 0.756, 19.249], [8.582, 9.558, 11.841], [6.096, 4.986, 13.264], [4.438, 9.638, 14.34], [3.441, 1.511, 17.247], [4.478, 5.687, 14.716], [7.03, 9.8, 16.354], [7.932, 3.263, 15.515], [2.624, 4.297, 19.832], [5.754, 6.395, 19.99], [9.21, 3.274, 13.635]]}, "structure_after_r2SCAN": {"cell_angstrom": [10.5, 10.5, 29.0], "elements": "O Si O Si O O O Si Si Si Si O O O O O O O Si O O O O O O O O Si Si O O O Si Si Si Si O O O O O Si O Si Si O O Si O O O Si Si Si O O Si O O O O O O O O O O Si Si O O Si O O O O Hf O Hf O Hf O O O O O O O Hf O O O O Hf O Hf Hf Hf Hf Hf O O O O O O O O Hf Hf O O O O O O O O Hf Hf O O Hf O Hf O O Hf O Hf O Hf O O Hf O Hf O Hf Hf O Hf O O O O Ga O Lu O O O O Lu O Lu Ga O O Lu O Lu O Lu", "tags": "11100011011101111000110011011101001011001111000111100000000100000100000112211211111112122112122122112222121111211122211212222222211211212212112211111111111111111111", "positions_angstrom": [[8.226, 4.794, 12.324], [2.144, 2.525, 13.37], [6.246, 2.576, 9.771], [8.991, 2.382, 6.487], [5.299, 9.043, 7.386], [9.316, 6.219, 5.401], [3.374, 1.924, 14.202], [7.92, 0.653, 11.726], [4.609, 7.704, 7.969], [1.794, 4.72, 11.412], [4.496, 2.122, 15.366], [1.92, 0.098, 10.516], [9.418, 9.768, 7.749], [1.431, 1.204, 12.77], [6.902, 5.707, 9.84], [2.251, 6.205, 11.718], [4.311, 5.128, 9.711], [3.86, 3.095, 8.275], [1.38, 1.75, 6.846], [6.755, 5.609, 5.394], [2.609, 3.637, 12.304], [4.864, 7.603, 9.572], [10.026, 8.776, 5.4], [5.055, 3.831, 6.135], [5.499, 3.251, 12.239], [8.434, 1.214, 10.263], [8.08, 2.36, 7.841], [5.401, 6.196, 10.259], [9.432, 5.609, 11.626], [9.551, 7.163, 12.046], [10.437, 7.407, 7.599], [8.486, 1.555, 12.91], [5.292, 5.45, 6.067], [2.692, 6.386, 6.418], [2.822, 1.059, 9.577], [8.342, 5.941, 9.027], [5.242, 6.339, 11.881], [9.512, 5.495, 9.998], [0.071, 2.704, 6.76], [8.96, 0.892, 5.783], [1.918, 4.232, 9.865], [1.888, 10.294, 12.094], [0.215, 4.593, 11.938], [9.86, 8.696, 11.586], [9.948, 10.167, 6.251], [8.339, 5.241, 7.586], [8.464, 3.611, 5.568], [7.388, 1.636, 9.099], [6.24, 0.757, 11.669], [0.706, 9.206, 12.376], [6.424, 5.782, 16.868], [4.161, 2.634, 6.753], [5.199, 0.071, 7.901], [8.218, 5.172, 5.967], [0.951, 0.298, 6.248], [2.693, 2.35, 6.081], [10.4, 7.28, 5.968], [2.547, 5.174, 7.511], [3.906, 0.121, 8.88], [10.281, 8.685, 10.016], [8.208, 7.57, 8.868], [5.4, 6.366, 7.434], [3.919, 6.022, 5.384], [6.625, 0.3, 8.609], [1.715, 1.569, 8.41], [3.821, 1.842, 10.673], [4.995, 1.237, 6.775], [9.597, 8.398, 8.599], [3.162, 4.442, 8.839], [3.12, 7.67, 7.312], [1.366, 6.71, 5.566], [5.403, 2.136, 11.115], [8.739, 8.823, 17.062], [2.141, 10.201, 23.162], [2.142, 6.703, 23.167], [7.104, 1.399, 17.444], [10.088, 5.435, 18.776], [2.139, 3.2, 23.163], [4.392, 4.994, 16.478], [8.455, 6.611, 18.99], [1.644, 2.533, 17.668], [9.235, 0.707, 15.903], [9.61, 1.648, 18.403], [1.238, 6.58, 19.452], [3.841, 8.641, 14.978], [4.546, 4.953, 21.153], [4.782, 4.593, 18.365], [9.796, 4.959, 21.152], [3.292, 8.452, 22.738], [2.457, 4.498, 16.926], [0.839, 9.956, 19.48], [9.799, 8.451, 21.154], [8.416, 4.313, 17.866], [3.288, 1.451, 22.736], [7.067, 1.454, 21.35], [8.389, 5.556, 15.907], [0.706, 10.201, 21.633], [5.957, 6.703, 21.638], [5.687, 7.547, 15.601], [7.435, 8.431, 18.78], [9.792, 1.458, 21.15], [1.821, 4.953, 21.348], [9.832, 10.205, 23.101], [9.83, 3.206, 23.103], [3.586, 9.965, 18.755], [9.834, 6.703, 23.109], [3.318, 9.671, 12.674], [3.915, 6.938, 16.946], [10.224, 10.156, 17.673], [6.702, 5.075, 18.846], [7.071, 4.954, 21.347], [0.75, 3.792, 19.252], [6.25, 8.728, 17.136], [8.709, 9.94, 19.252], [4.542, 1.452, 21.153], [7.393, 6.702, 23.166], [4.583, 10.204, 23.111], [1.393, 8.569, 17.281], [2.253, 8.691, 19.117], [8.538, 1.453, 22.735], [1.054, 3.312, 14.258], [4.583, 6.7, 23.106], [8.542, 8.452, 22.737], [1.826, 8.452, 21.347], [3.288, 4.95, 22.737], [7.39, 3.205, 23.164], [7.073, 8.451, 21.349], [5.953, 3.204, 21.637], [7.392, 10.202, 23.164], [7.856, 1.244, 19.381], [10.278, 6.026, 16.877], [5.954, 10.202, 21.638], [6.518, 3.059, 19.578], [6.262, 10.368, 19.544], [0.703, 3.203, 21.634], [10.604, 3.403, 16.575], [8.54, 4.953, 22.736], [1.817, 1.452, 21.346], [8.808, 2.459, 16.713], [0.705, 6.704, 21.637], [1.274, 0.778, 17.039], [0.937, 5.059, 15.479], [4.548, 8.458, 21.156], [4.58, 3.202, 23.105], [2.996, 2.68, 19.197], [7.261, 6.555, 14.655], [2.549, 7.863, 16.07], [1.975, 6.647, 14.777], [3.441, 7.17, 13.078], [5.187, 3.576, 15.195], [5.447, 0.84, 15.052], [9.795, 5.339, 14.459], [6.247, 9.041, 14.305], [4.593, 1.27, 18.796], [8.555, 9.63, 11.85], [6.176, 4.901, 13.306], [4.678, 10.011, 13.983], [3.804, 2.069, 16.823], [4.653, 6.024, 14.529], [7.35, 10.202, 15.905], [8.039, 3.658, 15.179], [2.902, 4.755, 19.39], [6.045, 6.844, 19.55], [9.411, 3.329, 13.462]]}, "run_times": ["melt and quench of 2 cells with the learned potential PET-MAD, 64 runs (164 atoms): 2,304 to 6,166 s each on 4 vCPUs (AMD EPYC, Intel Xeon).", "r²SCAN relaxation, 128 runs (164 atoms): 111 to 1,505 s each on 16 vCPUs (AMD EPYC, Intel Xeon).", "HSE06 single point, 4 runs (164 atoms): 470 to 1,416 s each on 16 vCPUs (AMD EPYC, Intel Xeon)."]}